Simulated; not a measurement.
{"formula": "Au7Ga5", "space_group": "P-1", "property": "Mössbauer parameters", "of": {"nucleus": "197Au"}, "method": {"name": "r²SCAN", "program": "dft", "known_error": "Those of linear gold(I) were 11 to 38% too small, and those of square-planar gold(III) up to 1.9 mm/s off, most of all where the measured one is near zero."}, "notes": ["Spin–orbit coupling is left out, which can move the gradients at and beside Au. In our tests it moved some heavy elements' by next to nothing, and Bi's in Bi₂Se₃ by over half.", "The line was fitted to shifts from −1.47 to +2.45 mm/s, so one outside that range may be further off.", "The remaining notes are on the crystal's structure and ground state.", "The crystal's structure is within 0.1 Å of space group C2/m."], "caution": "The crystal's structure or ground state is in some doubt; see the notes after the results.", "structure": {"cell": {"a": 3.587, "b": 6.908, "c": 8.93, "alpha": 82.14, "beta": 89.59, "gamma": 75.35}, "sites": [["Au", "1a", 0, 0, 0], ["Au", "2i", 0.1665, 0.6668, 0.5167], ["Au", "2i", 0.2544, 0.4872, 0.2244], ["Au", "2i", 0.4179, 0.165, 0.7343], ["Ga", "1f", 0.5, 0, 0.5], ["Ga", "2i", 0.0805, 0.8401, 0.7544], ["Ga", "2i", 0.3414, 0.3208, 0.9826]], "relaxed_in": "r²SCAN", "starting_structure": "a calculated one from the Alexandria database"}, "values": {"sites": {"Au1": {"isomer_shift_mm_per_s": null, "quadrupole_splitting_mm_per_s": -2.25, "Vzz_1e21_V_per_m2": -21.0, "asymmetry": 0.24, "Vzz_axis": "at 15° to its shortest bond (to Ga)"}, "Au2": {"isomer_shift_mm_per_s": null, "quadrupole_splitting_mm_per_s": -1.11, "Vzz_1e21_V_per_m2": -10.4, "asymmetry": 0.25, "Vzz_axis": "towards a neighbouring Ga"}, "Au3": {"isomer_shift_mm_per_s": null, "quadrupole_splitting_mm_per_s": -1.47, "Vzz_1e21_V_per_m2": -13.7, "asymmetry": 0.19, "Vzz_axis": "towards a neighbouring Ga"}, "Au4": {"isomer_shift_mm_per_s": null, "quadrupole_splitting_mm_per_s": -1.76, "Vzz_1e21_V_per_m2": -16.3, "asymmetry": 0.34, "Vzz_axis": "towards a neighbouring Ga"}}}, "ground_state": {"method": "r²SCAN", "program": "dft", "energy_above_hull_meV_per_atom": 84, "magnetic_order": "none"}, "notes_on_the_results": {"notes": ["The parameters are for atoms at rest. Velocities are for the γ ray of 77.3 keV. The splitting has the sign of eQVzz, for the ground level's tabulated quadrupole moment Q of +547 mb (Stone, IAEA, INDC(NDS)-0833, 2021). A site's number counts its element's sites in the structure's order.", "At Au1 the isomer shift comes out as +2.61 mm/s.", "At Au2 the isomer shift comes out as +1.18 mm/s.", "At Au3 the isomer shift comes out as +2.32 mm/s.", "At Au4 the isomer shift comes out as +1.72 mm/s.", "By Löwdin's projections in the DFT code, Au1's d orbitals hold 9.60 electrons, and dxy + dx²−y² − (dxz + dyz)/2 − dz² is +0.08, with z along the axis of Vzz; Au3's d orbitals hold 9.64 electrons, and dxy + dx²−y² − (dxz + dyz)/2 − dz² is +0.03, with z along the axis of Vzz; Au4's d orbitals hold 9.66 electrons, and dxy + dx²−y² − (dxz + dyz)/2 − dz² is +0.09, with z along the axis of Vzz. These counts move charge from anions to cations, so they compare only between sites with like neighbours, and to about 0.03 electron. A positive imbalance makes Vzz more positive, but uneven p orbitals, which aren't counted, often outweigh it.", "The isomer shift is against a source in Pt, from the density at the nucleus by a straight line that is fitted to the measured shifts of 12 sites. It misses those by nearly a fifth of their range, so the shift isn't given as a value.", "The remaining notes are on the crystal's structure and ground state.", "Started from a learned potential's guess instead, DFT relaxes the crystal into another form, with space group P2/m and 18.74 Å³ per atom, which is 37 meV per atom lower, and which the energy above the hull doesn't count."]}, "run_times": {"this_property": ["r²SCAN single point with electric field gradients (12 atoms, 972 k-points): 82 s on 16 vCPUs (Intel Xeon).", "r²SCAN single point with electric field gradients on a coarser k-mesh as a check (12 atoms, 490 k-points): 24 s on 16 vCPUs (Intel Xeon).", "r²SCAN single point (12 atoms, 490 k-points): 53 s on 16 vCPUs (Intel Xeon).", "Together these used 42 vCPU-minutes."]}}